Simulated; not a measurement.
{"material": "amorphous Sb₁₉Ge₁₆Se₄₃Te₂₂", "nominal_atomic_percent": {"Ge": 16.0, "Sb": 19.0, "Se": 43.0, "Te": 22.0}, "how_its_cells_were_made": "A learned potential (a NEP) cooled 6 melts of about 100 atoms (starting temperature 1200 K) at 0.7 K/ps, under 0.3 GPa, and another, PET-MAD, annealed them. VASP, in r²SCAN+rVV10 without spin, then relaxed each glass's atoms and volume at 0 K. The melts were cooled under a load, which was chosen to bring six trial glasses near their measured densities. So fast a quench leaves more disorder than a real glass has, and the composition may really crystallise or unmix.", "cell": "Number 1 of 6. One cell's values scatter about the glass's.", "atoms_in_the_cell": {"Ge": 16, "Sb": 18, "Se": 42, "Te": 22}, "structure": {"method": "A learned potential's quench, last relaxed in r²SCAN+rVV10 by our DFT code.", "cubic_cell_side_angstrom": 14.586, "positions_angstrom": {"Ge": [[9.81, 2.67, 10.92], [6.57, 1.5, 6.94], [4.42, 3.93, 1.62], [9.41, 5.65, 11.14], [7.7, 2.57, 2.22], [0.75, 6.12, 5.42], [1.23, 5.28, 0.8], [13.03, 3.76, 2.41], [2.06, 6.29, 11.8], [2.06, 14.33, 0.74], [6.96, 13.95, 3.91], [0.43, 8.53, 5.02], [7.91, 10.83, 1.95], [1.51, 4.92, 3.34], [2.87, 9.86, 11.46], [2.2, 12.63, 3.99]], "Sb": [[6.77, 9.45, 5.11], [10.28, 14.4, 5.18], [13.65, 10.32, 10.5], [6.95, 3.74, 13.47], [9.5, 14.07, 8.86], [13.33, 8.37, 1.49], [7.52, 6.23, 2.63], [11.83, 7.18, 8.81], [3.12, 3.1, 8.86], [1.97, 13.18, 7.42], [5.0, 10.87, 14.49], [2.15, 13.24, 11.95], [3.39, 8.6, 6.51], [13.99, 1.35, 8.13], [11.1, 9.33, 13.36], [6.9, 8.84, 11.22], [12.98, 0.05, 2.2], [11.47, 4.36, 5.71]], "Se": [[11.03, 7.47, 0.69], [0.37, 2.83, 3.41], [0.48, 12.58, 0.86], [7.49, 4.03, 4.05], [4.62, 8.79, 12.73], [2.67, 6.09, 6.84], [8.0, 1.71, 12.08], [1.41, 10.86, 12.99], [11.09, 4.27, 12.17], [2.76, 3.61, 14.53], [8.61, 0.39, 2.48], [11.4, 13.28, 7.27], [1.87, 8.12, 10.21], [2.64, 8.56, 3.99], [5.53, 5.88, 0.9], [3.7, 11.79, 10.36], [3.73, 4.24, 3.85], [6.66, 9.09, 0.95], [3.89, 13.83, 13.86], [13.12, 8.24, 11.94], [12.73, 10.59, 0.35], [7.85, 6.17, 12.81], [8.18, 12.89, 5.63], [9.82, 7.86, 10.42], [11.93, 11.93, 11.71], [12.15, 5.63, 3.57], [13.57, 4.7, 0.27], [5.61, 1.91, 1.25], [6.09, 6.99, 4.68], [14.46, 13.75, 9.36], [2.98, 0.06, 2.89], [5.55, 1.03, 4.8], [8.93, 4.22, 9.31], [8.87, 1.87, 6.93], [5.97, 12.14, 2.66], [8.92, 3.75, 0.6], [13.17, 9.48, 3.94], [1.75, 7.21, 14.06], [1.0, 9.51, 7.12], [11.24, 0.93, 10.21], [3.83, 12.17, 5.59], [11.35, 2.15, 2.54]], "Te": [[9.69, 11.62, 10.46], [13.91, 4.77, 7.12], [9.23, 12.06, 0.07], [2.01, 1.43, 6.75], [11.27, 12.56, 3.06], [12.75, 14.57, 13.97], [5.71, 6.84, 9.46], [0.45, 1.54, 14.27], [0.01, 13.04, 5.36], [7.08, 11.95, 12.83], [5.38, 3.76, 7.28], [4.41, 5.19, 11.3], [0.31, 2.31, 10.7], [1.95, 10.86, 2.1], [14.45, 5.0, 11.21], [6.71, 10.78, 9.08], [5.54, 14.2, 8.49], [4.36, 1.11, 10.45], [12.17, 9.82, 8.1], [9.26, 9.57, 3.76], [10.31, 6.84, 6.42], [7.89, 8.72, 7.6]]}}, "density": {"method": "The volume that VASP's r²SCAN+rVV10 gave after the learned potential's quench.", "known_error": "It was about 4% under the measured density in 32 chalcogenide glasses and films.", "g_per_cm3": 5.07}, "thermal_conductivity": {"method": "Calculated by the harmonic theory of Allen and Feldman, in r²SCAN+rVV10 without spin, by our plane-wave PAW DFT code. That relaxed the cell's atoms again at its volume, to 0.003 eV/Å, and found its force constants by perturbation theory, at 300 eV and Γ. They were interpolated to 4×4×4 wavevectors, with the long-ranged forces of the Born charges. A mode's diffusivity sums its couplings to the others by the heat flux, and we gave that sum's delta function a Gaussian's standard deviation of 0.35 meV, which is four spacings of the lower half of the modes. The modes have Bose–Einstein statistics, and the structure is frozen at every temperature. Anharmonicity, the long free paths of sound waves, any electrons' heat and a film's interfaces are left out.", "known_error": "It usually reads low, and it failed its check on changes. For about 35 chalcogenide glasses and films at room temperature, it gave a median of about 0.75 of the measured value, and 0.6 to 1.15 for eight in ten. Most bulk selenides read about 0.7, as did Ge₂Sb₂Te₅, the best-measured film, while one laboratory's films and two Te-rich glasses mostly read high. It followed the changes among bulk Ge–Ga–Se glasses, but among like tellurides it did worse than assuming none. Other temperatures are unchecked, and many such glasses soften or crystallise below 600 K.", "at_300_k_w_per_m_k": 0.133, "along_x_y_and_z_at_300_k_w_per_m_k": [0.121, 0.132, 0.145], "by_temperature_w_per_m_k": {"100 K": 0.122, "150 K": 0.128, "200 K": 0.131, "250 K": 0.132, "300 K": 0.133, "400 K": 0.133, "500 K": 0.134, "600 K": 0.134}}, "dielectric_response": {"method": "Perturbation theory in r²SCAN+rVV10 by our DFT code, on one shifted k-point, with the ions' part from the harmonic modes at Γ. One soft mode can dominate that part in a cell.", "known_error": "These weren't checked against measurements, and defect levels in a quenched cell's gap can inflate them. In 99 chalcogenide cells the electronic constant was a median 6% above that of a method in VASP, and the static one 9%.", "electronic_dielectric_constant": 10.4, "static_dielectric_constant": 19.3, "mean_born_charges_e": {"Ge": 2.32, "Sb": 2.86, "Se": -1.71, "Te": -0.76}}, "run_times": ["r²SCAN+rVV10 relaxation, perturbation theory with a field and Allen–Feldman sums in our DFT code (98 atoms): 1,112 s on 16 vCPUs (AMD EPYC)."]}